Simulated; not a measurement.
{"formula": "AlF3", "space_group": "P4/nmm", "property": "elastic stiffness", "method": {"name": "r²SCAN, from the stresses under strains of about 1% with the atoms relaxed, at 0 K", "program": "dft", "known_error": "In our tests of r²SCAN on semiconductors and insulators without moments, the bulk modulus was typically 6% from the measured one (167 crystals), and the shear modulus 4%, mostly too high (57)."}, "notes": ["The constants are the independent ones, in Voigt's notation, with x along a and y in the plane of a and b.", "The first three moduli are a polycrystal's, as Hill's means of Reuss's and Voigt's bounds, and they give the sound speeds and the Debye temperature. The hydrostatic bulk modulus is a single crystal's, in the limit of zero pressure. The minimum conductivity is Cahill's estimate of what vibrations alone would carry in the same solid fully disordered, at high temperature, and isn't the crystal's.", "An elastically stable crystal can still have unstable vibrations.", "The remaining notes are on the crystal's structure and ground state.", "A real form can lie above another if it is made at high pressure or temperature. DFT can also misrank two forms, as r²SCAN puts rutile above anatase, and hcp Co above bcc.", "The gap of a halide in r²SCAN is typically 25 to 35% too narrow, by our tests."], "structure": {"origin_choice": 2, "cell": {"a": 10.2, "c": 7.188}, "sites": [["Al", "2c", 0.25, 0.25, 0.0907], ["Al", "2c", 0.25, 0.25, 0.5876], ["Al", "4d", 0, 0, 0], ["Al", "8i", 0.25, 0.5864, 0.6715], ["F", "2c", 0.25, 0.25, 0.3378], ["F", "2c", 0.25, 0.25, 0.8412], ["F", "4f", 0.75, 0.25, 0.2448], ["F", "8h", 0.1267, 0.8733, 0.5], ["F", "8i", 0.25, 0.0764, 0.5887], ["F", "8j", 0.1212, 0.1212, 0.0909], ["F", "16k", 0.0516, 0.6225, 0.1629]], "relaxed_in": "r²SCAN", "starting_structure": "a measured one from the Crystallography Open Database"}, "values": {"bulk_modulus_GPa": 118, "shear_modulus_GPa": 77.7, "young_modulus_GPa": 191, "poisson_ratio": 0.23, "elastically_stable": true, "elastic_constants_GPa": {"C11": 233, "C12": 58.5, "C13": 62.7, "C33": 224, "C44": 73.0, "C66": 74.6}, "density_g_per_cm3": 2.98, "hydrostatic_bulk_modulus_GPa": 118, "bulk_modulus_bounds_GPa": [118, 118], "shear_modulus_bounds_GPa": [77.6, 77.9], "universal_anisotropy_index": 0.02, "bulk_over_shear_modulus": 1.51, "young_moduli_along_x_y_z_GPa": [208, 208, 198], "linear_compressibilities_along_x_y_z_per_TPa": [2.81, 2.81, 2.89], "longitudinal_sound_speed_km_per_s": 8.61, "transverse_sound_speed_km_per_s": 5.1, "mean_sound_speed_km_per_s": 5.65, "debye_temperature_K": 742, "minimum_lattice_thermal_conductivity_W_per_m_K": 2.0}, "measured": ["Measured on AlF3 (R-3c): bulk modulus 53.06 GPa (powder, 295 K, diamond-anvil X-ray diffraction).", "Measured on AlF3 (R-3c): density 3.197 g/cm³ (293 K).", "Measured on AlF3 (R-3c): density 3.07 g/cm³ (288 to 298 K)."], "ground_state": {"method": "r²SCAN", "program": "dft", "energy_above_hull_meV_per_atom": 23, "magnetic_order": "none"}, "notes_on_the_results": {"notes": ["The remaining notes are on the crystal's structure and ground state.", "The crystal lies 23 meV per atom above another structure of this formula, a measured one (COD 1000467) in space group R-3c."]}, "run_times": {"this_property": ["r²SCAN relaxation in a fixed cell for the elastic constants, 3 runs (64 atoms, 24 k-points): from 29 s to 46 s (both of those: 5 steps) on 16 vCPUs (AMD EPYC), summing to 1.8 min.", "r²SCAN relaxation in a fixed cell for the elastic constants, 2 runs (64 atoms, 24 k-points): 3 s (1 step) and 4 s (4 steps) on one H100 GPU.", "Together these used 29 vCPU-minutes and 7 s of an H100."]}}